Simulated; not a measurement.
{"title": "the dangling bond of (*Ge)₃Ge• taking Cl from HCl, on Ge(111), with one H on each top Ge atom", "sort": "a dangling bond's halogenation", "process": "chemical etching, by neutral molecules or atoms in a vacuum, with no ions, light or solvent", "equation": "(*Ge)₃Ge• + HCl(g) → (*Ge)₃GeCl + H(g)", "notation": "A star marks an atom that is bound to the rest of the solid, a dot a dangling bond, and (g) one molecule or atom in the gas.", "surface": "Ge(111), with one H on each top Ge atom. On the reacting Ge atom, H was taken off, which leaves a dangling bond.", "molecules": ["HCl, hydrogen chloride"], "series": [{"series": "A dangling bond takes a halogen from a molecule (the surface: Ge(111), with one H on each top Ge atom; the site: 1; the atom's end groups: none; the atom's bonds to the solid: 3)", "what_changes": "the etchant", "here": "HCl"}, {"series": "A dangling bond takes a halogen from a molecule (the etchant: HCl; the atom's end groups: none; the atom's bonds to the solid: 3)", "what_changes": "the surface and its site", "here": "Ge(111), with one H on each top Ge atom; site 1; (*Ge)₃Ge"}], "method": {"slab": "The slab was cut from the bulk crystal, with 3 bilayers and an H-capped back. The lowest bilayer and its H are held. For this record DFT relaxed all but the 27 held atoms of the slab's 71 (Ge₅₄H₁₇), in a periodic cell of 12.00 by 12.00 Å at 120° (1.25 nm²) that is 30 Å high. The cell's sides and the held atoms' places were set beforehand, with our DFT code, another plane-wave PAW code.", "dft": "Plane-wave PAW DFT in VASP 6.6.1, with a cutoff of 500 eV, a 2×2 mesh of k-points shifted from Γ by 0.5 and 0.5 of a step, Gaussian smearing of 0.01 eV and a dipole correction. Each gas is one molecule in a box, at the same cutoff. The PAW datasets are VASP's Cl_h, Ge_GW, Ge_d and H_GW, whose projectors are applied in real space on slabs. Of an element's two, the one with the d shell as valence is for its atoms in the bonds that the search named, those that leave, those bound to N, O or F before the step, and a gas's. Structures were converged on r²SCAN+rVV10's own forces, to 0.045 eV/Å unless a doubt says otherwise, by our optimiser, in which a learned potential only chooses the next point. A few later relaxations took BFGS steps instead. Each energy is then a single point from a fresh start, with its total moment held at a whole number. Where a closed shell on a slab had orbitals that polarise easily, or a narrow gap, a start with opposed moments was tried too, and a triplet if that won, if the gap was narrow or, in r²SCAN+rVV10, if one atom had filled and empty levels close together. A molecule with a small gap was tried at other total moments. Other methods began from r²SCAN+rVV10's moments, and on a slab kept an open shell's total. The lowest state is given, and that search can miss a lower one. The values in HSE06-D3(BJ), rev-vdW-DF2 and RPBE are such single points on r²SCAN+rVV10's structures, and not those methods' own minima or saddles. RPBE has no dispersion term, so can put a state that dispersion binds, as it does a large adsorbed molecule, far too high. Short launches in RPBE start each run, seed its spins, and print the charges of r²SCAN+rVV10's orbitals, which they then hold still. Their energies and forces, of which VASP can warn, aren't used. HSE06's exact exchange is on VASP's coarser grid (PRECFOCK = Fast), which by an estimate puts about 1% of such cases off by 0.02 to 0.05 eV, or over 10% of a small value.", "search": "Paths were searched with the potential PET-MAD (PET-MAD-S 1.6, learned from r²SCAN without spin), with D3(BJ) added. From 1 choice of reacting atoms it relaxed 112 poses with the bonds half made, tried to climb from 16 of them to saddles, and drove the bonds from 10 other starts, and found 12 paths, repeats included. One of the lowest paths was then tried in DFT. Each saddle has a negative curvature in DFT, and was followed down on both sides. A lower path, or another reaction altogether, may exist. Any barrier between the gas and the path's start wasn't searched for in DFT. Beside those counts, a second search from 40 new starts, with another learned potential, offered DFT one further path. The path that is given came from it. The lowest product was also sought by a second search, from new starts. DFT also relaxed an adsorbed form that was built from a like step's. That gave the adsorbed complex.", "clusters": "A value “on a cluster” is the slab's in HSE06-D3(BJ), plus the named method's less HSE06-D3(BJ)'s on H10ClGe4, which is cut from each structure around the reacting atoms, with H on its 9 cut bonds. A gas is its own cluster. Those runs are PySCF's, all-electron and scalar-relativistic (X2C), with density fitting and no counterpoise correction. The functionals are in x2c-TZVPPall with added diffuse functions, and the VV10 and rVV10 terms are evaluated on densities that were converged without them. CCSD(T) is on restricted Hartree–Fock orbitals in x2c-TZVPPall, with a frozen core, and without the empty natural orbitals that MP2 and HSE06 hardly fill. MP2 adds those orbitals and the step to x2c-QZVPPall with diffuse functions, without extrapolating. Whatever the cluster leaves out, such as most of a molecule's binding by dispersion, stays the hybrid's. As a test of the cut, the change from r²SCAN+rVV10 to HSE06-D3(BJ) in the reaction energy differs by 0.01 eV between cluster and slab, or 1% of that value. In six steps of deposition, ωB97M-V's values on a cluster lay a mean 0.07 eV (6%) from its values on the whole slab in our DFT code, mostly binding more, and 0.19 eV (25%) for one adsorption.", "zero_point_terms": "They are harmonic, from the vibrations of 6 atoms at and around the reacting bonds, with all the others held. DFT's are from central differences of 0.03 Å, which soften the turning of an X–H, so that a free H₂'s or HF's reads up to about 200i cm⁻¹. "}, "known_errors": ["For five abstractions of H from silanes and germane by H or Br atoms in the gas, whose measured activation energies are 0.03 to 0.22 eV, r²SCAN+rVV10 and HSE06-D3(BJ) gave no barrier, and CCSD(T) on r²SCAN+rVV10's paths was 67% too low, so all missed our mark. These checks, and any counts of repeated searches, are from calculations in our DFT code, another code. The quickest 26 of 28 steps that were searched afresh in both codes had the same sort of outcome, though in one a search found only a part of the path. Their r²SCAN+rVV10 barriers and other energies differed by a mean 0.018 eV (under 2%), and by at most 0.05 eV but for two reaction energies (0.13 and 0.28 eV), whose searches probably found different products. The other 2 weren't compared.", "In a random 44 steps with a whole barrier, a harder search from another seed moved that by a mean 0.04 eV (3%), and lowered no highest saddle by over 0.05 eV, but in two it found only a barrier 0.3 or 0.5 eV (5 or 48%) higher. Of eight with a partial or stray path, it lowered one by 1.05 eV (75% of those barriers' mean). Of 11 with no barrier, it gave a saddle in one. ", "Energies are electronic ones, extrapolated to no smearing, with no zero-point, thermal or entropy terms and no spin–orbit coupling. They hold for this slab and coverage, and the slab's size wasn't varied for this case."], "doubts": ["Semilocal DFT spreads an unpaired electron too widely, which usually lowers a radical's barriers, and can remove them."], "reacting_bonds": {"mechanism_searched": "The reacting Ge atom takes Cl from the molecule, whose rest leaves as a radical. Its taking H instead wasn't searched, and may be easier.", "site_and_mechanism": "directly", "bonds_to_form": ["Ge46–Cl72"], "bonds_to_break": ["Cl72–H73"]}, "outcome": "One saddle was found on the path.", "values": [{"quantity": "barrier", "definition": "The energy of the saddle less that of the adsorbed complex. The path itself starts 0.09 eV above the latter, and no barrier between those two was calculated.", "eV": {"r²SCAN+rVV10": 0.97, "CCSD(T) on a cluster": null, "HSE06-D3(BJ)": 1.07, "rev-vdW-DF2": 1.04, "RPBE": 1.15, "ωB97M-V on a cluster": null}, "agreement": "The slab's 3 methods with dispersion span 0.10 eV, or 10% of r²SCAN+rVV10's value.", "zero_point_term_to_add_eV": {"r²SCAN+rVV10": -0.15}}, {"quantity": "saddle's energy from the gas", "definition": "The energy of the saddle less that of the reactants apart. It's negative where the saddle lies below the gas's level.", "eV": {"r²SCAN+rVV10": 0.76, "CCSD(T) on a cluster": 1.03, "HSE06-D3(BJ)": 0.82, "rev-vdW-DF2": 0.84, "RPBE": 1.17, "ωB97M-V on a cluster": 1.03}, "agreement": "The slab's 3 methods with dispersion agree on the sign, and span 0.08 eV, or 11% of r²SCAN+rVV10's value. RPBE, without dispersion, has the same sign as r²SCAN+rVV10.", "zero_point_term_to_add_eV": {"r²SCAN+rVV10": -0.14}}, {"quantity": "reverse barrier", "definition": "The energy of the saddle less that of the path's end.", "eV": {"r²SCAN+rVV10": 0.05, "CCSD(T) on a cluster": 0.24, "HSE06-D3(BJ)": 0.14, "rev-vdW-DF2": -0.01, "RPBE": 0.07, "ωB97M-V on a cluster": 0.23}, "agreement": "The slab's 3 methods with dispersion lie on both sides of zero, and span 0.15 eV.", "zero_point_term_to_add_eV": {"r²SCAN+rVV10": 0.0}}, {"quantity": "largest rise", "definition": "Each method's own largest rise from one state to a later one, between the reactants and the products, among the states that it calculated. In r²SCAN+rVV10 it's from the adsorbed complex to the saddle.", "eV": {"r²SCAN+rVV10": 0.97, "CCSD(T) on a cluster": null, "HSE06-D3(BJ)": 1.07, "rev-vdW-DF2": 1.08, "RPBE": 1.17, "ωB97M-V on a cluster": null}, "agreement": "The slab's 3 methods with dispersion span 0.11 eV, or 11% of r²SCAN+rVV10's value.", "zero_point_term_to_add_eV": {"r²SCAN+rVV10": -0.15}}, {"quantity": "adsorption energy", "definition": "The energy of the adsorbed complex less that of the reactants apart. It's negative where the gas binds, before it reacts. Only places near the reacting sites were searched.", "eV": {"r²SCAN+rVV10": -0.21, "CCSD(T) on a cluster": null, "HSE06-D3(BJ)": -0.24, "rev-vdW-DF2": -0.2, "RPBE": 0.02, "ωB97M-V on a cluster": null}, "agreement": "The slab's 3 methods with dispersion agree on the sign, and span 0.04 eV, or 19% of r²SCAN+rVV10's value.", "zero_point_term_to_add_eV": {"r²SCAN+rVV10": 0.01}}, {"quantity": "reaction energy", "definition": "The energy of the products apart less that of the reactants apart. It's negative where the step releases energy. The surface after was relaxed from this path's end, and may not be in its lowest form.", "eV": {"r²SCAN+rVV10": 0.74, "CCSD(T) on a cluster": 0.76, "HSE06-D3(BJ)": 0.67, "rev-vdW-DF2": 0.88, "RPBE": 1.05, "ωB97M-V on a cluster": 0.74}, "agreement": "The slab's 3 methods with dispersion agree on the sign, and span 0.21 eV, or 28% of r²SCAN+rVV10's value. RPBE, without dispersion, has the same sign as r²SCAN+rVV10.", "zero_point_term_to_add_eV": {"r²SCAN+rVV10": -0.15}}, {"quantity": "reaction energy before anything leaves", "definition": "The energy of the path's end less that of the reactants apart.", "eV": {"r²SCAN+rVV10": 0.71, "CCSD(T) on a cluster": 0.79, "HSE06-D3(BJ)": 0.69, "rev-vdW-DF2": 0.84, "RPBE": 1.11, "ωB97M-V on a cluster": 0.81}, "agreement": "The slab's 3 methods with dispersion agree on the sign, and span 0.15 eV, or 21% of r²SCAN+rVV10's value. RPBE, without dispersion, has the same sign as r²SCAN+rVV10.", "zero_point_term_to_add_eV": {"r²SCAN+rVV10": -0.14}}, {"quantity": "desorption energy of what leaves", "definition": "The energy of the products apart less that of the path's end. It includes the surface's relaxation afterwards, and no barrier to it was searched for.", "eV": {"r²SCAN+rVV10": 0.03, "CCSD(T) on a cluster": -0.03, "HSE06-D3(BJ)": -0.01, "rev-vdW-DF2": 0.03, "RPBE": -0.06, "ωB97M-V on a cluster": -0.07}, "agreement": "The slab's 3 methods with dispersion lie on both sides of zero, and span 0.04 eV.", "zero_point_term_to_add_eV": {"r²SCAN+rVV10": -0.01}}], "rate_constants": {"about": "log₁₀ of rates in s⁻¹ over one saddle at one site, by harmonic transition-state theory. Each takes its method's energies, and r²SCAN+rVV10's quantum vibrations of the atoms that the zero-point terms cover, with those under 50 cm⁻¹ raised to that. The spread is that of the methods with dispersion. It isn't the whole error, since tunnelling, other paths, anharmonic motion and the other atoms' entropy are left out. None is given where a barrier is too low for the theory, or from a molecule that the method binds by under 3kT. They haven't been checked against measurements, and aren't rates of growth or etching.", "tables": [{"of": "From the gas over the saddle. It's for a free site and an ideal gas at 1 Torr, and holds while adsorbed molecules mostly desorb again. None is given where they would mostly fill the site.", "rates": [{"celsius": 25, "log10_per_second": {"r²SCAN+rVV10": -6.9, "CCSD(T) on a cluster": -11.5, "HSE06-D3(BJ)": -8.0, "rev-vdW-DF2": -8.2, "RPBE": -13.9, "ωB97M-V on a cluster": -11.5}, "spread_in_decades": 4.6}, {"celsius": 250, "log10_per_second": {"r²SCAN+rVV10": -2.0, "CCSD(T) on a cluster": -4.7, "HSE06-D3(BJ)": -2.7, "rev-vdW-DF2": -2.8, "RPBE": -6.0, "ωB97M-V on a cluster": -4.7}, "spread_in_decades": 2.7}, {"celsius": 600, "log10_per_second": {"r²SCAN+rVV10": 0.7, "CCSD(T) on a cluster": -0.8, "HSE06-D3(BJ)": 0.4, "rev-vdW-DF2": 0.3, "RPBE": -1.6, "ωB97M-V on a cluster": -0.8}, "spread_in_decades": 1.5}]}, {"of": "From the adsorbed complex over the saddle. The molecule can desorb instead, so this doesn't rank gases by how readily they react.", "rates": [{"celsius": 25, "log10_per_second": {"r²SCAN+rVV10": -1.0, "HSE06-D3(BJ)": -2.8, "rev-vdW-DF2": -2.3, "RPBE": null}, "spread_in_decades": 1.8}, {"celsius": 250, "log10_per_second": {"r²SCAN+rVV10": 5.1, "HSE06-D3(BJ)": 4.1, "rev-vdW-DF2": 4.4, "RPBE": null}, "spread_in_decades": 1.0}, {"celsius": 600, "log10_per_second": {"r²SCAN+rVV10": null, "HSE06-D3(BJ)": 7.9, "rev-vdW-DF2": null, "RPBE": null}}]}]}, "notes": ["A separate search over sites and conformers found no product of this equation alone that lies more than 0.05 eV below this path's.", "CCSD(T) on a cluster gave no energy for the adsorbed complex. That calculation wasn't run.", "ωB97M-V on a cluster gave no energy for the adsorbed complex. That calculation wasn't run."], "states": {"about": "All of these are r²SCAN+rVV10's, unless a key names another method. An atom's number is its place in the cell, and a bonded neighbour is any atom within about 1.3 times the sum of the covalent radii, which at a saddle can be a mere contact. Energies count from the surface before the step, with any arriving gas far away. An imaginary wavenumber is from DFT's curvature along a direction that the optimiser's model gave, so its size is roughly a lower limit. Stiff vibrations are the harmonic ones above 1300 cm⁻¹, of the atoms around the reacting bonds alone. An atom's moment is that within its Voronoi cell. A slab's gap and edges are those of the whole thin slab at its k-points, surface states and underside included, so they aren't the material's own. Those points omit Γ, so they can overstate even the slab's gap, and serve only to compare states. Where a molecule has no bound empty level, its LUMO is a state of its box. The dipole is the whole cell's, and is positive where its positive end is on top. Bader's charges are left out where their basins were doubtful, and on a slab with covalent bonds between like atoms, where their signs can mislead. Hirshfeld's are on another scale, and are usually several times smaller. ", "in_order": [{"state": "the surface before the step", "is": "a minimum", "bonded_neighbours_Å": {"Ge46": "Ge39 2.44, Ge40 2.44, Ge37 2.44"}, "hirshfeld_charges_e": {"Ge46": 0.01}, "moments_muB": {"cell": 1.0, "Ge46": 0.6}, "gap_eV": {"r²SCAN+rVV10": 0.54, "HSE06-D3(BJ)": 0.88}, "band_edges_from_the_vacuum_eV": {"r²SCAN+rVV10": {"highest_filled": -4.71, "lowest_empty": -4.16}, "HSE06-D3(BJ)": {"highest_filled": -4.88, "lowest_empty": -4.0}}, "dipole_e_Å": -0.03}, {"state": "the arriving gas", "is": "a molecule of HCl", "lengths_Å": {"Cl72–H73": 1.28}, "stiff_vibrations_per_cm": [2979], "bonded_neighbours_Å": {"Cl72": "H73 1.28", "H73": "Cl72 1.28"}, "hirshfeld_charges_e": {"Cl72": -0.11, "H73": 0.11}, "homo_lumo_gap_eV": {"r²SCAN+rVV10": 7.79, "HSE06-D3(BJ)": 8.3}}, {"state": "the adsorbed complex", "is": "a minimum off the path, the lowest that was found with the gas whole, which may lie at another site", "energy_eV": -0.21, "lengths_Å": {"Cl72–H73": 1.31, "H73–Ge46": 2.35, "Cl72–Ge46": 3.64}, "stiff_vibrations_per_cm": [2432], "bonded_neighbours_Å": {"Ge46": "Ge39 2.43, Ge40 2.43, Ge37 2.44", "Cl72": "H73 1.31", "H73": "Cl72 1.31"}, "hirshfeld_charges_e": {"Ge46": 0.02, "Cl72": -0.12, "H73": 0.04}, "moments_muB": {"cell": 1.0, "Ge46": 0.43, "H73": 0.14}, "gap_eV": {"r²SCAN+rVV10": 0.43, "HSE06-D3(BJ)": 0.76}, "dipole_e_Å": -0.27}, {"state": "the path's start", "is": "a minimum", "energy_eV": -0.12, "lengths_Å": {"Ge46–Cl72": 3.58, "Cl72–H73": 1.28}}, {"state": "the saddle", "is": "a saddle", "energy_eV": 0.76, "lengths_Å": {"Ge46–Cl72": 2.28, "Cl72–H73": 1.9}, "angles_deg": {"H73–Cl72–Ge46": 179}, "imaginary_wavenumber_per_cm": 433, "bonded_neighbours_Å": {"Ge46": "Cl72 2.28, Ge39 2.44, Ge40 2.44, Ge37 2.44", "Cl72": "Ge46 2.28", "H73": "none"}, "hirshfeld_charges_e": {"Ge46": 0.09, "Cl72": -0.13, "H73": -0.03}, "moments_muB": {"cell": 1.0, "H73": 0.75, "Ge46": 0.13}, "gap_eV": {"r²SCAN+rVV10": 1.35, "HSE06-D3(BJ)": 1.73}, "dipole_e_Å": -0.27}, {"state": "the path's end", "is": "a minimum", "energy_eV": 0.71, "lengths_Å": {"Ge46–Cl72": 2.2, "Cl72–H73": 2.56}, "bonded_neighbours_Å": {"Ge46": "Cl72 2.20, Ge40 2.44, Ge39 2.44, Ge37 2.44", "Cl72": "Ge46 2.20", "H73": "none"}, "hirshfeld_charges_e": {"Ge46": 0.1, "Cl72": -0.15, "H73": -0.01}, "moments_muB": {"cell": 1.0, "H73": 0.96}, "gap_eV": {"r²SCAN+rVV10": 1.48, "HSE06-D3(BJ)": 1.82}, "dipole_e_Å": -0.24}, {"state": "the surface after the step", "is": "a minimum", "lengths_Å": {"Ge46–Cl72": 2.2}, "bonded_neighbours_Å": {"Ge46": "Cl72 2.20, Ge40 2.44, Ge39 2.44, Ge37 2.44", "Cl72": "Ge46 2.20"}, "hirshfeld_charges_e": {"Ge46": 0.1, "Cl72": -0.16}, "gap_eV": {"r²SCAN+rVV10": 1.49, "HSE06-D3(BJ)": 1.82}, "band_edges_from_the_vacuum_eV": {"r²SCAN+rVV10": {"highest_filled": -4.99, "lowest_empty": -3.5}, "HSE06-D3(BJ)": {"highest_filled": -5.18, "lowest_empty": -3.36}}, "dipole_e_Å": -0.21}, {"state": "the leaving gas", "is": "an atom of H", "bonded_neighbours_Å": {"H73": "none"}, "hirshfeld_charges_e": {"H73": 0.0}, "moments_muB": {"molecule": 1.0, "H73": 1.0}}]}, "structures": {"about": "Positions in Å of the reacting groups and the atoms that hold them, with the vacuum along +z. The minima and saddles are r²SCAN+rVV10's. The slab is periodic in its plane, so two bonded atoms may be printed a cell apart.", "the path's start": "Ge37 2.01 8.08 14.07; Ge39 4.01 4.62 14.08; Ge40 6.00 8.08 14.07; Ge46 4.00 6.93 14.87; Cl72 4.24 5.64 18.20; H73 4.36 5.10 19.35", "the saddle": "Ge37 1.98 8.09 14.06; Ge39 4.00 4.59 14.05; Ge40 6.02 8.09 14.06; Ge46 4.00 6.92 14.77; Cl72 4.00 6.89 17.04; H73 4.00 6.83 18.94", "the path's end": "Ge37 1.98 8.09 14.06; Ge39 4.00 4.58 14.06; Ge40 6.03 8.10 14.05; Ge46 4.01 6.92 14.75; Cl72 4.03 6.93 16.95; H73 4.29 7.31 19.48"}, "run_times": ["search for the step's paths with the learned potential PET-MAD and D3(BJ) (73 atoms): 795 s on 16 vCPUs (AMD EPYC).", "starts for a second search with the learned potential PET-MAD and D3(BJ) (73 atoms): 168 s on 8 vCPUs (Intel Xeon).", "searches for saddles and their ends with a learned potential, and not DFT (73 atoms): 27 s on one shared H100.", "single points on a second search's paths with the learned potential PET-MAD and D3(BJ) (73 atoms): 45 s on 4 vCPUs (AMD EPYC).", "search for the lowest product with the learned potential PET-MAD and D3(BJ) (73 atoms): 118 s on 16 vCPUs (AMD EPYC).", "first guesses at the step's saddles with the learned potential PET-MAD and D3(BJ) (73 atoms): 256 s on 16 vCPUs (AMD EPYC).", "relaxations with a learned potential, and not DFT (72 atoms): 6 s on one shared H100.", "checks of the proposed structures with the learned potential PET-MAD and D3(BJ) (73 atoms): 31 s on 8 vCPUs (AMD EPYC).", "single points of a molecule or a capped cluster in HSE06-D3(BJ), ωB97M-V, r²SCAN+rVV10, in a triple-zeta basis, in PySCF, 6 runs (1 to 15 atoms): 6 to 251 s each on 8 vCPUs (AMD EPYC, Intel Xeon).", "CCSD(T) of a molecule or a capped cluster in a triple-zeta basis, with MP2 in a quadruple-zeta one, in PySCF, 2 runs (13 to 14 atoms): 676 to 1,897 s each on 16 vCPUs (AMD EPYC).", "CCSD(T) of a molecule or a capped cluster in a triple-zeta basis, with MP2 in a quadruple-zeta one, in PySCF, 2 runs (1 to 2 atoms): 4 to 8 s each on 8 vCPUs (AMD EPYC).", "CCSD(T) of a molecule or a capped cluster in a triple-zeta basis, with MP2 in a quadruple-zeta one, in PySCF, in which at least one calculation stopped for want of memory, 2 runs (15 atoms): 206 to 222 s each on 16 vCPUs (AMD EPYC).", "CCSD(T) of a molecule or a capped cluster in a triple-zeta basis, with MP2 in a quadruple-zeta one, in PySCF, 2 runs (15 atoms): 1,727 to 1,730 s each on 32 vCPUs (AMD EPYC)."]}